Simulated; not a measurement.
{"formula": "Na3Ag5Br8", "space_group": "R-3m", "property": "effective masses", "method": {"name": "r²SCAN+rVV10 without spin–orbit coupling or phonons, as the bare bands' conductivity masses, averaged over each edge's carriers at 300 K", "program": "The DFT code and BoltzTraP2 26.3.1", "known_error": "In our tests against HSE06 with spin–orbit coupling, r²SCAN's mean masses were 8% off for the electrons of 12 semiconductors and 13% off for the holes of nine, which were mostly too light."}, "notes": ["A carrier's mass is the harmonic mean over directions.", "The distance to the next band is the least at one k-point, among the states within 0.1 eV of the edge.", "Spin–orbit coupling splits a degenerate valence top, and can make the holes' density-of-states mass lighter.", "The remaining notes are on the crystal's structure and ground state.", "r²SCAN+rVV10 puts Cu's and Ag's filled d levels too high, so such a compound's gap is typically 1 to 2 eV too narrow, and can close."], "structure": {"cell": {"a": 8.222, "c": 19.924}, "sites": [["Na", "9d", 0.5, 0, 0.5], ["Ag", "3a", 0, 0, 0], ["Ag", "3b", 0, 0, 0.5], ["Ag", "9e", 0.5, 0, 0], ["Br", "6c", 0, 0, 0.2517], ["Br", "18h", 0.1652, 0.8348, 0.5849]], "relaxed_in": "r²SCAN+rVV10", "starting_structure": "a calculated one from the Alexandria database"}, "values": {"electron_mass_mₑ": 0.27, "electron_density_of_states_mass_mₑ": 0.26, "effective_density_of_conduction_states_at_300_K_per_cm3": 3.4e+18, "conduction_bottom_at": "Γ", "distance_to_the_next_conduction_band_eV": 1.12, "hole_mass_mₑ": 0.7, "hole_masses_by_direction_mₑ": {"in the ab plane": 0.69, "along c": 0.7}, "hole_density_of_states_mass_mₑ": 2.5, "effective_density_of_valence_states_at_300_K_per_cm3": 9.9e+19, "valence_top_at": "Γ", "distance_to_the_next_valence_band_eV": 0.0}, "ground_state": {"method": "r²SCAN+rVV10", "program": "dft", "energy_above_hull_meV_per_atom": 13, "magnetic_order": "none"}, "notes_on_the_results": {"notes": ["Two bands meet at the valence top, to within 5 meV."]}, "run_times": {"this_property": ["r²SCAN+rVV10 single point with band energies, 2 runs (16 atoms, 3×3×3 k-mesh): 5 s (bands at 1 k-point) and 8 s (bands at 19 k-points) on 4 vCPUs (AMD EPYC).", "r²SCAN+rVV10 single point with band energies, 5 runs (16 atoms, 3×3×3 k-mesh): from 10 s (bands at 252 k-points) to 50 s (bands at 320 k-points) on 16 vCPUs, summing to 1.9 min.", "BoltzTraP2, band interpolation and Boltzmann transport (16 atoms, 3 bands, 624 irreducible k-points): 9 s on 4 vCPUs (AMD EPYC).", "Together these used 32 vCPU-minutes."]}}